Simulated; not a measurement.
{"formula": "BaPb2SnBr8", "space_group": "P2/m", "property": "refractive index and optical absorption", "method": {"name": "r²SCAN+rVV10 by independent particles, moved to HSE06's gap, without excitons, local fields, phonons or spin–orbit coupling", "program": "dft", "known_error": "In our tests on 54 crystals with direct gaps over 1.2 eV, it missed the refractive index measured below the gap by 3% on average, while Abbe numbers were about a quarter too high, and absorption near the edge was often only half the measured."}, "notes": ["If p, d or f levels of Pb form a band edge, spin–orbit coupling mixes them, which can brighten a weak or forbidden transition, though not one that parity forbids, and can shrink the spread between polarisations.", "The onsets share the error of HSE06's gap. In our tests on ten halides of Tl or Pb, HSE06 without spin–orbit coupling missed the measured gap by 0.3 eV on average, either way.", "In our tests on five halides of Tl or Pb, HSE06's gap with the coupling was 0.4 to 1.0 eV narrower than the measured one.", "Coordinates of k are in the reciprocal axes of the conventional cell.", "The remaining notes are on the crystal's structure and ground state.", "Without spin–orbit coupling, the gap in r²SCAN+rVV10 of a halide of Tl or Pb is typically about 10% too narrow.", "With spin–orbit coupling a gap in r²SCAN+rVV10 is usually too narrow, so it needn't be nearer the real one than the gap without."], "caution": "Some of these results are doubtful; see the notes after them.", "structure": {"cell": {"a": 6.975, "b": 9.168, "c": 6.97, "beta": 90.46}, "sites": [["Ba", "1a", 0, 0, 0], ["Pb", "2l", 0.5, 0.2579, 0.5], ["Sn", "1b", 0, 0.5, 0], ["Br", "2m", 0.2547, 0, 0.6214], ["Br", "2n", 0.2424, 0.5, 0.6472], ["Br", "4o", 0.259, 0.2675, 0.1396]], "relaxed_in": "r²SCAN+rVV10", "starting_structure": "a calculated one from the Alexandria database"}, "values": {"refractive_index_at_long_wavelengths": 2.11, "electronic_permittivity": 4.44, "refractive_index_at_589_nm": 2.22, "refractive_index_at_589_nm_by_polarisation": {"at 14° from c": 2.2, "along b": 2.23, "at 15° from a": 2.25}, "birefringence_at_long_wavelengths": 0.044, "birefringence_at_589_nm": 0.045, "abbe_number": 12, "onset_of_direct_absorption_at_1_per_μm_eV": 3.2, "onset_above_band_gap_eV": 0.31, "onset_of_direct_absorption_at_10_per_μm_eV": 3.64, "direct_absorption_at_589_nm_per_μm": 0, "efficiency_of_an_ideal_solar_cell_0.5_μm_thick_by_direct_absorption_percent": 2.4}, "ground_state": {"method": "r²SCAN+rVV10", "program": "dft", "energy_above_hull_meV_per_atom": 73, "magnetic_order": "none"}, "notes_on_the_results": {"notes": ["Every transition is moved up by 0.42 eV, which makes the least direct gap 3.18 eV, as in HSE06. The band gap in HSE06 is 2.88 eV, and without phonons nothing is absorbed between the two.", "The transition across r²SCAN+rVV10's least direct gap, at a point near k = (0.16, 0, −0.06), is weak: its Kane energy 2|p|²/m is 0.54 eV, as a mean over polarisations. The first transition at that point whose mean Kane energy is 1 eV or more lies 0.88 eV higher.", "Some polarisation reaches 1 per μm at 3.18 eV, and at 3.46 eV all of them do, a spread of 0.28 eV. The first polarisation lies at 41° from c and the last along b, 90° apart.", "Up to 10 eV, the mean ε₂, smoothed by 0.1 eV, has a peak of 8.8 at 5.4 eV.", "Sunlight (AM1.5G) offers 2.5 mA/cm² above the band gap of 2.88 eV, of which a film 500 nm thick on a mirror, with no reflection at its front, absorbs 1.0 by direct transitions. With only the radiative loss of a perfect absorber with that gap, a film's efficiency would be 2.4%. With so indirect a gap a real film also absorbs with a phonon's help, as silicon does, and could be far more efficient.", "Spin–orbit coupling, which is left out, narrows the least direct gap by 0.47 eV, and may move the onsets by as much. The Abbe number would be lower, with the edge so near to blue light. A solar cell's efficiency could be far from this one."]}, "run_times": {"this_property": ["HSE06 single point with band energies (12 atoms, 24 k-points, bands at 6 k-points): 19 s on 16 vCPUs (Intel Xeon).", "r²SCAN+rVV10 single point with independent-particle optics (12 atoms, 36 k-points, 18-point k-mesh for the optics, 135 bands, k·p interpolation between the k-points): 2.5 min on 4 vCPUs (Intel Xeon).", "r²SCAN+rVV10 single point with independent-particle optics (12 atoms, 36 k-points, 1 k-point for the optics, 35 empty bands): 76 s on 4 vCPUs (Intel Xeon).", "Together these used 20 vCPU-minutes."]}}